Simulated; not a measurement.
{"formula": "TlBiTe2", "space_group": "R-3m", "property": "relaxed structure and ground state", "method": {"name": "vdW-DF3-opt2", "program": "VASP 6.6.1", "in_general": "The crystal is relaxed with density functional theory in VASP, a plane-wave PAW code, using vdW-DF3-opt2, a nonlocal van der Waals functional, with spin. DFT starts from a learned potential's guess (PET-MAD or PET-OMat) where that lies near the starting structure, and from the starting structure too where the guess goes far. A few collinear magnetic orders are tried wherever a moment survives, and the relaxation keeps the starting symmetry unless such an order lowers it. All this is at 0 K, for perfectly ordered crystals, without zero-point energy, spin–orbit coupling or a Hubbard U. VASP gives the energies, forces and stresses, and our own optimiser moves the atoms and the cell, with the stress corrected for the finite cutoff.", "caveats": ["Spin–orbit coupling, which is left out, may narrow or close this gap. In our tests on 266 insulators with bismuth, pooled over methods from PBE and r²SCAN to hybrids and G₀W₀, it took 0.45 eV off the gap in the median, and up to 1.7."]}, "structure": {"cell": {"a": 4.542, "c": 23.444}, "sites": [["Tl", "3a", 0, 0, 0], ["Bi", "3b", 0, 0, 0.5], ["Te", "6c", 0, 0, 0.2425]], "relaxed_in": "vdW-DF3-opt2", "starting_structure": "a calculated one from the Materials Project", "before_relaxation": {"space_group": "R-3m", "cell": {"a": 4.553, "c": 23.891}, "sites": [["Tl", "3a", 0, 0, 0], ["Bi", "3b", 0, 0, 0.5], ["Te", "6c", 0, 0, 0.2407]]}}, "values": {"volume_Å3_per_atom": 34.9, "density_g_per_cm3": 7.95, "formation_energy_eV_per_atom": -0.285, "band_gap_eV": 0.29, "least_direct_gap_eV": 0.33, "magnetic_order": "none"}, "measured": ["Measured at an unlisted temperature: a = 4.527 Å and c = 23.118 Å (Hockings and White, Acta Crystallographica 14, 328, 1961; COD 2310403). The relaxed volume is 2.1% larger. Only the cell is compared, since that entry's coordinates are uncertain."], "notes_on_the_results": {"notes": ["Relaxed TlBiTe₂: space group R-3m, 4 atoms in the primitive cell, 34.90 Å³ per atom, 7.95 g/cm³", "Neighbours: Tl has 6 Te at 3.38 Å [TlTe₆ octahedron, angles 84 to 96°]. Bi has 6 Te at 3.17 Å [BiTe₆ octahedron]. Te has 3 Bi at 3.17 Å and 3 Tl at 3.38 Å.", "Formation energy: −0.285 eV per atom, from hcp Tl (space group P6_3/mmc), rhombohedral Bi (space group R-3m) and trigonal Te (space group P3_121).", "Magnetism: no moments survive from a start with parallel spins.", "Band gap (vdW-DF3-opt2): 0.29 eV, indirect, from a point near k = (0.13, 0, 1.13) to Γ. The least direct gap is 0.33 eV, at Γ. Spin–orbit coupling, which is left out, may narrow or close this gap. In our tests on 266 insulators with bismuth, pooled over methods from PBE and r²SCAN to hybrids and G₀W₀, it took 0.45 eV off the gap in the median, and up to 1.7. Here k is in the reciprocal axes of the conventional cell."]}, "run_times": {"this_calculation": ["VASP, vdW-DF3-opt2 single point (4 atoms, 32 k-points, spin-polarised, light settings): 21 s on 16 vCPUs (Intel Xeon).", "The learned potential PET-OMat, finite-difference Hessian to precondition DFT's relaxation, 2 runs (4 atoms): 12 s each on 4 vCPUs (Intel Xeon).", "VASP, vdW-DF3-opt2 relaxation, 2 runs (4 atoms): 80 s (64 k-points, 4 steps) and 80 s (196 k-points, 3 steps) on 16 vCPUs (AMD EPYC).", "VASP, vdW-DF3-opt2 single point with band energies (4 atoms, 196 k-points, bands at 168 k-points): 88 s on 16 vCPUs (Intel Xeon).", "Together these used 73 vCPU-minutes."]}}